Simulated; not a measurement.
{"formula": "Sc3SeBr7", "space_group": "P3m1", "property": "one free layer's structure and bands, and the energy to peel it off the crystal", "method": {"name": "r²SCAN+rVV10, with HSE06 for the gap that is marked so", "program": "dft", "known_error": "In our tests its exfoliation energies lay within the wide scatter of measurements for three crystals and 35% under the one measurement for a fourth, the gaps of 11 monolayers were on average a fifth narrower than tunnelling spectra give on a substrate (which itself narrows them), and the ionisation energies of three dichalcogenides were within 0.15 eV of the usual values on a substrate, so that with the narrow gaps their affinities came out 0.4 to 0.6 eV too large, while wide-gap BN's ionisation energy was 1.5 eV too small. Those tests were all without HSE06."}, "notes": ["The layer is polar, so its ionisation energies and affinities are for its lower face and then its upper one, by the heights in its structure.", "The layer's values leave out spin–orbit coupling.", "The shortest contact between the crystal's layers is Se–Br.", "The layer was relaxed with about 14 Å of vacuum between its images, keeping its symmetry, and wasn't tested for distortions or unstable vibrations. Its cell is converged to about 0.3% by its stress, with any steps made between relaxations in fixed cells.", "The space group and the ground state are the bulk crystal's, as are the sizes of the errors in the later notes, though their warnings about the method hold for the layer too.", "The remaining notes are on the crystal's structure and ground state.", "The gap of a halide in r²SCAN+rVV10 is typically 25 to 35% too narrow, by our tests."], "caution": "Some of these results are doubtful; see the notes after them.", "structure": {"free_layer": {"layer_group_in_its_standard_setting": "p3m1", "cell": {"a": 7.668, "b": 7.668, "gamma": 120.0}, "columns": ["element", "x", "y", "height_Å"], "atoms": [["Sc", 0.3211, 0.1605, 0.057], ["Sc", 0.8395, 0.1605, 0.057], ["Sc", 0.8395, 0.6789, 0.057], ["Se", 0.0, 0.0, 1.55], ["Br", 0.6667, 0.3333, -1.55], ["Br", 0.1629, 0.3257, -1.507], ["Br", 0.1629, 0.8371, -1.507], ["Br", 0.6743, 0.8371, -1.507], ["Br", 0.5042, 0.0084, 1.485], ["Br", 0.5042, 0.4958, 1.485], ["Br", 0.9916, 0.4958, 1.485]], "relaxed_in": "r²SCAN+rVV10"}, "bulk_crystal": {"cell": {"a": 7.652, "c": 6.219}, "sites": [["Sc", "3d", 0.1606, 0.8394, 0], ["Se", "1a", 0, 0, 0.2397], ["Br", "1b", "1/3", "2/3", 0.7443], ["Br", "3d", 0.4964, 0.5036, 0.2319], ["Br", "3d", 0.8361, 0.1639, 0.7498]], "relaxed_in": "r²SCAN+rVV10", "starting_structure": "a calculated one, made by putting other elements into a structure from the Materials Project or the Crystallography Open Database and relaxing it with the learned potential PET-OMat"}}, "values": {"exfoliation_energy_meV_per_Å2": 12.9, "exfoliation_energy_meV_per_atom": 59, "layer_band_gap_eV": 2.86, "layer_gap_is_direct": true, "layer_valence_top_at": "Γ", "layer_conduction_bottom_at": "Γ", "layer_band_gap_hse06_eV": 3.68, "layer_ionisation_energy_eV": [7.19, 7.41], "layer_electron_affinity_eV": [4.34, 4.55], "layer_step_in_vacuum_level_eV": 0.21, "layer_magnetic_order": "none", "layer_thickness_between_outermost_nuclei_Å": 3.1, "layer_strain_when_freed_percent": 0.2, "layer_spacing_in_the_crystal_Å": 6.22, "shortest_contact_between_layers_Å": 3.84}, "ground_state": {"method": "r²SCAN+rVV10", "program": "dft", "energy_above_hull_meV_per_atom": 19, "magnetic_order": "none"}, "notes_on_the_results": {"notes": ["Where the edges lie is less sure than the gap, since other valleys may come close.", "In HSE06, by the DFT code, at the same positions and without spin–orbit coupling or a dipole correction, the layer's gap is 3.68 eV, direct or nearly so. The crystal's gap in HSE06 is 3.44 eV."]}, "run_times": {"this_property": ["r²SCAN+rVV10 single point, 8 runs (11 atoms): from 8 s to 25 s (both of those: 45 k-points) on 4 vCPUs, summing to 2.5 min.", "r²SCAN+rVV10 relaxation in a fixed cell, 3 runs (11 atoms, 9 k-points, cell with vacuum): from 25 s to 36 s (both of those: 4 steps) on 4 vCPUs (Intel Xeon), summing to 91 s.", "r²SCAN+rVV10 single point with band energies, 2 runs (11 atoms, 9 k-points, cell with vacuum): 10 s (bands at 6 k-points) and 48 s (bands at 14 k-points) on 4 vCPUs.", "HSE06 single point (11 atoms, 18 k-points, cell with vacuum): 15 s on 32 vCPUs (Intel Xeon).", "HSE06 single point with band energies (11 atoms, 36 k-points, bands at 2 k-points): 22 s on 16 vCPUs (AMD EPYC).", "Together these used 34 vCPU-minutes."]}}